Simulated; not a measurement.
{"formula": "Sr2InNbO6", "space_group": "P2_1/c", "property": "the electronic and static permittivities, Born charges and optical vibrations at Γ", "method": {"name": "the dielectric response, starting from the crystal as relaxed in PBE+D3", "program": "our DFT code", "run_in": "PBE+D3", "as_run": ["Our DFT code calculated the response to a field and the vibrations at Γ by perturbation theory in PBE+D3, for the relaxed crystal."], "by_quantity": ["birefringence: PBE+D3, of the electrons alone, at long wavelengths; in size", "refractive index: PBE+D3, of the electrons alone, at long wavelengths"], "in_general": "Perturbation theory gives the electronic permittivity and, except in most magnets, the Born charges. Where it can't take the ground state's functional, another stands in. Harmonic vibrations give the ions' part. Against measurements, r²SCAN's electronic permittivity was typically 5% off (HSE06's 2%), at worst 31% high or 66% low, and the top frequency 3%. Across 120 crystals, r²SCAN's static permittivity was typically 4% off below 20, and 21% above. Our DFT code gives the electrons' response and force constants. A repeat uses VASP. Our own scripts take slopes where runs give only forces or Berry phases, impose symmetry and sum rules, find the modes, and apply Gonze and Lee's formulas."}, "notes": ["Our DFT code calculated the response to a field and the vibrations at Γ by perturbation theory in PBE+D3, for the relaxed crystal."], "structure": {"cell": {"a": 5.736, "b": 5.789, "c": 9.957, "beta": 125.26}, "sites": [["Sr", "4e", 0.2425, 0.0339, 0.7495], ["In", "2a", 0, 0, 0], ["Nb", "2d", 0.5, 0, 0.5], ["O", "4e", 0.1863, 0.2027, 0.4624], ["O", "4e", 0.2585, 0.7236, 0.4593], ["O", "4e", 0.3355, 0.0188, 0.261]], "relaxed_in": "PBE+D3", "starting_structure": "a measured one from the Crystallography Open Database"}, "values": {"electronic_permittivity": 4.72, "static_permittivity": 26.6, "refractive_index": 2.172, "birefringence": 0.011, "lowest_optical_vibration_at_Γ_in_cm⁻¹": 89, "highest_vibration_at_Γ_without_the_longitudinal_shift_in_cm⁻¹": 764, "highest_vibration_at_Γ_with_the_longitudinal_shift_in_cm⁻¹": 764}, "notes_on_the_results": {"notes": ["Electronic permittivity ε∞, with the ions held: 4.72 along b, and from 4.69 to 4.74 in the plane of a and c, with a mean of 4.72. Well below the gap and above the vibrations, the mean gives a refractive index of 2.172, and the birefringence is 0.011.", "Born charges in e, as means over directions: Sr +2.53, In +4.12, Nb +6.73, O1 −2.64 (principal values −4.24, −1.88 and −1.81), O2 −2.66 (principal values −4.31, −1.85 and −1.81), O3 −2.65 (principal values −4.27, −1.95 and −1.74).", "Static permittivity, with the ions free and the cell held: 27.5 along b, and from 24.2 to 28.0 in the plane of a and c, with a mean of 26.6. Of the 21.9 that the ions add to the mean, 3.17 comes from the vibration at 199 cm⁻¹ (kinetic energy 55% O and 41% In), 2.67 from that at 186 cm⁻¹ (53% O, 30% In and 12% Nb) and 2.37 from that at 194 cm⁻¹ (47% In and 46% O). The lowest vibration that adds 0.1 or more is at 96 cm⁻¹ (82% Sr), and adds 0.30. The polar vibrations' mean frequency, weighted by what each adds and taken over inverse squares, is 180 cm⁻¹.", "Optical vibrations at Γ, without the longitudinal shift, run from 89 to 764 cm⁻¹, and number 57. The lowest one's kinetic energy is 61% Sr, 13% O, 13% Nb and 12% In, and the highest one's 100% O. With the field that a long polar wave brings, the polar vibrations reach 707 cm⁻¹ at most, so the highest frequency is still the 764 of one that isn't polar."]}, "run_times": {"this_calculation": ["Our DFT code, PBE+D3 DFPT Γ-point phonons, permittivity and Born charges with their ground state (20 atoms, 36 k-points, 144-point k-mesh for the field's response in a reduced basis): 4.0 min on 16 vCPUs (Intel Xeon)."]}}